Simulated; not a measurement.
{"formula": "Cs5OsO6", "space_group": "C2/m", "property": "band gap", "method": {"name": "HSE06, without phonons or spin–orbit coupling", "program": "dft", "known_error": "In our one test on a magnet of a 4d or 5d metal HSE06's gap was about 2 eV wider than the measured one, and in 44 magnetic insulators of 3d metals it missed by 0.7 eV on average."}, "notes": ["Whether the gap is direct is judged in the zone of the magnetic cell, which is twice as large as the crystal's primitive cell and folds its bands.", "HSE06 with spin–orbit coupling isn't set up here for magnets.", "Spin–orbit coupling, which is left out, may change this gap.", "An atomic sphere holds only a third to three quarters of a 4d or 5d ion's spin.", "The remaining notes are on the crystal's structure and ground state.", "The ground state's two gaps alone don't show whether spin–orbit coupling has inverted the bands.", "The magnetic orders were compared without spin–orbit coupling, which is strong on Os, and can change which is lowest.", "r²SCAN can choose the wrong magnetic order, or give one to a crystal that really has none."], "caution": "Some of these results are doubtful; see the notes after them.", "structure": {"cell": {"a": 6.956, "b": 12.065, "c": 6.699, "beta": 110.47}, "sites": [["Cs", "2a", 0, 0, 0], ["Cs", "4g", 0, 0.3374, 0], ["Cs", "4h", 0, 0.1676, 0.5], ["Os", "2d", 0, 0.5, 0.5], ["O", "4i", 0.3351, 0, 0.6805], ["O", "8j", 0.1701, 0.3885, 0.6734]], "relaxed_in": "r²SCAN", "starting_structure": "a calculated one, made by putting other elements into a structure from the Materials Project or the Crystallography Open Database and relaxing it with the learned potential PET-OMat"}, "values": {"band_gap_eV": 1.24, "gap_type": "indirect", "least_direct_gap_eV": 1.29, "band_gap_with_spin_orbit_eV": null, "sizes_of_the_largest_moments_within_atomic_spheres_μB": {"Os": 0.44}}, "ground_state": {"method": "r²SCAN", "program": "dft", "energy_above_hull_meV_per_atom": 2, "band_gap_eV": 0.13, "band_gap_with_spin_orbit_eV": 0.08, "magnetic_order": "antiferromagnetic"}, "notes_on_the_results": {"notes": ["HSE06 can hold up moments and open a false gap in a compound of a 4d or 5d metal that is really a metal, as many ruthenates and molybdates are."]}, "run_times": {"this_property": ["HSE06 single point with band energies, 2 runs (24 atoms, 18 k-points, bands at 7 k-points, spin-polarised): 88 s to 1.9 min each on 32 vCPUs (Intel Xeon)."]}}